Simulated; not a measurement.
{"formula": "La2Au3Zn4Ge", "space_group": "P-4m2", "property": "electric field gradients and quadrupole couplings", "method": {"name": "r²SCAN", "program": "dft", "known_error": "These runs use's own PAW data, which differ from the ground state's."}, "notes": ["The gradients are for atoms at rest. Vzz is the tensor's principal value of largest size. A coupling is the size of eQVzz/h, for the isotope's tabulated quadrupole moment Q (Stone, IAEA, INDC(NDS)-0833, 2021). A site's number counts its element's sites in the structure's order.", "Spin–orbit coupling is left out, which can move the gradients at and beside Au. In our tests it moved some heavy elements' by next to nothing, and Bi's in Bi₂Se₃ by over half."], "caution": "Some of these results are doubtful; see the notes after them.", "values": {"sites": {"La": {"Vzz_1e21_V_per_m2": 5.35, "asymmetry": 0.61, "isotope": "139La", "quadrupole_coupling_size_MHz": 26.7, "highest_NQR_line_MHz": 5.49}, "Au1": {"Vzz_1e21_V_per_m2": -10.2, "asymmetry": 0.0, "Vzz_axis": "along c", "isotope": "197Au", "quadrupole_coupling_size_MHz": 135, "highest_NQR_line_MHz": 67.7}, "Au2": {"Vzz_1e21_V_per_m2": -7.05, "asymmetry": 0.5, "Vzz_axis": "along c (towards a neighbouring Zn)", "isotope": "197Au", "quadrupole_coupling_size_MHz": 93.2, "highest_NQR_line_MHz": 48.5}, "Zn1": {"Vzz_1e21_V_per_m2": -0.99, "asymmetry": 0.0, "isotope": "67Zn", "quadrupole_coupling_size_MHz": 2.93, "highest_NQR_line_MHz": 0.879}, "Zn2": {"Vzz_1e21_V_per_m2": 0.05, "asymmetry": 0.0, "isotope": "67Zn", "quadrupole_coupling_size_MHz": 0.152, "highest_NQR_line_MHz": 0.045}, "Zn3": {"Vzz_1e21_V_per_m2": 1.76, "asymmetry": 0.99, "isotope": "67Zn", "quadrupole_coupling_size_MHz": 5.21, "highest_NQR_line_MHz": 1.38}, "Ge": {"Vzz_1e21_V_per_m2": -12.1, "asymmetry": 0.0, "isotope": "73Ge", "quadrupole_coupling_size_MHz": 57.4, "highest_NQR_line_MHz": 9.56}}}, "structure": {"cell": {"a": 4.399, "c": 10.577}, "sites": [["La", "2g", 0, 0.5, 0.2463], ["Au", "1a", 0, 0, 0], ["Au", "2g", 0, 0.5, 0.6318], ["Zn", "1c", 0.5, 0.5, 0.5], ["Zn", "1d", 0, 0, 0.5], ["Zn", "2g", 0, 0.5, 0.8706], ["Ge", "1b", 0.5, 0.5, 0]], "relaxed_in": "r²SCAN", "starting_structure": "a calculated one from the Alexandria database"}, "ground_state": {"method": "r²SCAN", "program": "dft", "energy_above_hull_meV_per_atom": 50, "magnetic_order": "none"}, "notes_on_the_results": {"notes": ["At Au1, a coarser mesh of k-points changes the gradient by 6%.", "By Löwdin's projections in the DFT code, Au1's d orbitals hold 9.69 electrons, and dxy + dx²−y² − (dxz + dyz)/2 − dz² is +0.02, with z along the axis of Vzz; Au2's d orbitals hold 9.70 electrons, and dxy + dx²−y² − (dxz + dyz)/2 − dz² is −0.01, with z along the axis of Vzz. These counts move charge from anions to cations, so they compare only between sites with like neighbours, and to about 0.03 electron. A positive imbalance makes Vzz more positive, but uneven p orbitals, which aren't counted, often outweigh it.", "The gradient at Au1 and Au2 is less sure than the known error says. Those of linear gold(I) were 11 to 38% too small, and those of square-planar gold(III) up to 1.9 mm/s off, most of all where the measured one is near zero.", "At La, Zn1, Zn2, Zn3 and Ge, a coarser mesh of k-points may change the gradient by up to a quarter, or by 0.04 × 10²¹ V/m² where it is small.", "Where the asymmetry is near 1, Vzz's sign and axis say little."]}, "run_times": {"this_property": ["r²SCAN single point with electric field gradients (10 atoms, 1,960 k-points): 2.7 min on 4 vCPUs (Intel Xeon).", "r²SCAN single point with electric field gradients on a coarser k-mesh as a check (10 atoms, 968 k-points): 46 s on 4 vCPUs (Intel Xeon).", "r²SCAN single point (10 atoms, 432 k-points): 47 s on 4 vCPUs (AMD EPYC).", "Together these used 17 vCPU-minutes."]}}